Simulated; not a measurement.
{"formula": "Ni2RhCu", "space_group": "P4/mmm", "property": "orbital make-up of the electronic states", "method": {"name": "r²SCAN, with Löwdin's projections of the states", "program": "our DFT code", "known_error": "In our tests on 61 crystals, our DFT code and VASP agreed within 0.05 eV on a centre and 1 point on a share nine times in ten, but another choice of orbitals often changes a share by 10 to 60% of itself, and typically moves a centre by 0.1 eV, or by 0.3 for an early metal's d and 0.7 for a metal's p."}, "notes": ["Our DFT code projects the states on free atoms' orbitals, made orthogonal by Löwdin's method, and our own script averages over energy, so counts and shares are approximate.", "A shell's centre is the mean energy of the middle 80% of its filled states, over all its element's atoms, and its marks are the means around their 10% and 90% points. Its count includes its share of the bonds, so a formally empty shell has one too.", "Energies are from the Fermi level, and states are counted down to −12 eV. A shell may have gaps between its marks, so its centre is a mean and needn't be a level. Weight in a distant band can pull a mark far out, and the centre too.", "Densities of states are of both spins, and are converged to about 5%, except beside narrow peaks and in dips. Those at the Fermi level are averaged over about 0.1 eV, so beside a steep edge they take in its tail.", "The rest of the states lies in shells that aren't named, such as most elements' outer s, or in no orbital, as between the atoms. Most metals' empty p shells aren't projected on, so their neighbours' counts and shares take in part of that weight.", "The remaining notes are on the crystal's structure and ground state.", "r²SCAN can give a metal moments that are too large, or that the real one lacks, and can choose the wrong order."], "caution": "The crystal's structure or ground state is in some doubt; see the notes after the results.", "structure": {"cell": {"a": 2.599, "c": 6.926}, "sites": [["Ni", "2g", 0, 0, 0.2579], ["Rh", "1c", 0.5, 0.5, 0], ["Cu", "1d", 0.5, 0.5, 0.5]], "relaxed_in": "r²SCAN", "starting_structure": "a calculated one from the Alexandria database"}, "values": {"filled_shells": {"Ni 3d": {"electrons_per_atom": 8.8, "centre_eV": -2.0, "lower_mark_eV": -4.1, "upper_mark_eV": -0.6}, "Rh 4d": {"electrons_per_atom": 8.3, "centre_eV": -3.22, "lower_mark_eV": -5.5, "upper_mark_eV": -0.7}, "Cu 3d": {"electrons_per_atom": 9.8, "centre_eV": -2.88, "lower_mark_eV": -4.3, "upper_mark_eV": -1.3}}, "states_at_the_fermi_level_per_eV_per_atom": 0.62, "mean_states_per_eV_per_atom_in_ranges_from_the_fermi_level": {"−1.5 to 0 eV": 1.73, "−0.3 to 0 eV": 0.75, "0 to 0.3 eV": 0.81, "0 to 1.5 eV": 0.62}, "shares_at_the_fermi_level_percent": {"Ni 3d": 55, "Rh 4d": 27, "Cu 3d": 6, "the rest": 12}, "states_at_the_fermi_level_per_eV_per_atom_of_its_element": {"Ni 3d": 0.68, "Rh 4d": 0.66, "Cu 3d": 0.15}}, "ground_state": {"method": "r²SCAN", "program": "our DFT code", "energy_above_hull_meV_per_atom": 41, "magnetic_order": "ferromagnetic", "kind_of_order_is_decided_in_this_method": false}, "notes_on_the_results": {"notes": ["Within 1.5 eV of the Fermi level the density of states, per eV and atom and averaged over about 0.1 eV, is highest (2.62) at the lower end of that range. Within 1.5 eV of the Fermi level it is lowest (0.30) at the upper end of that range.", "The remaining notes are on the crystal's structure and ground state.", "The magnetic order is undecided, since the lowest states are too close to rank with confidence.", "The ground state leaves out spin–orbit coupling, which is strong on Rh, and can change or remove the moments, and with them the order and any gap."]}, "run_times": {"this_property": ["Our DFT code, r²SCAN single point with density of states (4 atoms, 980 k-points, 6,250-point k-mesh for the density of states, spin-polarised): 52 s on 4 vCPUs (Intel Xeon)."]}}